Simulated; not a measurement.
{"formula": "K2AgTaS4", "space_group": "Fddd", "property": "large polarons", "method": {"name": "r²SCAN+rVV10, by Fröhlich's model and Feynman's solution of it, from the band masses, the Born charges and the vibrations at Γ, with the response to a field in r²SCAN", "program": "dft", "known_error": "In our tests on six simple semiconductors and halides, the electrons' coupling lay within 20% of the value that follows from measurements in five (listed by Devreese, arXiv:cond-mat/0004497) and was half of it in CuCl (whose measured phonon we took from memory), and holes, edges of d or f bands and compounds of Pb, Bi or Po weren't tested."}, "notes": ["Spin–orbit coupling is left out. Where an edge is made of the levels of Ta, other than s levels, it can change that carrier's mass severalfold, and the other values change with the mass.", "Masses are in electron masses, at the polar phonons' energy from each band edge, and α is the Fröhlich coupling. The model leaves out short-range forces, which can trap a carrier whatever its α.", "Here k is in the reciprocal vectors of the cell that is given.", "The remaining notes are on the crystal's structure and ground state.", "r²SCAN+rVV10 puts Cu's and Ag's filled d levels too high, so such a compound's gap is typically 0.6 to 1.1 eV too narrow, and can close."], "caution": "Some of these results are doubtful; see the notes after them.", "structure": {"origin_choice": 2, "cell": {"a": 5.907, "b": 13.071, "c": 22.381}, "sites": [["K", "16g", 0.125, 0.125, 0.4434], ["Ag", "8a", 0.125, 0.125, 0.125], ["Ta", "8b", 0.125, 0.125, 0.625], ["S", "32h", 0.0889, 0.2704, 0.9343]], "relaxed_in": "r²SCAN+rVV10", "starting_structure": "a measured one from the Crystallography Open Database"}, "values": {"electron_frohlich_coupling": null, "electron_polaron_binding_meV": null, "electron_polaron_mass_m_e": null, "hole_frohlich_coupling": null, "hole_polaron_binding_meV": null, "hole_polaron_mass_m_e": null, "mean_longitudinal_polar_phonon_meV": null}, "ground_state": {"method": "r²SCAN+rVV10", "program": "dft", "energy_above_hull_meV_per_atom": 0, "magnetic_order": "none"}, "notes_on_the_results": {"notes": ["A vibration at Γ is imaginary, at 25i cm⁻¹, so the crystal would distort. That vibration's kinetic energy is 50% K and 39% S.", "ε∞ is 4.03. What follows is for the undistorted crystal, and leaves out any vibration that stays imaginary with the long wave's own field. By the others, 1/ε∞ − 1/ε₀, as a mean over directions, is 0.108. The longitudinal polar modes that screen most lie between 9 and 53 meV. One mean stands for them only roughly. Of all this, only ε∞ counts as a value.", "Electrons, at a point near k = (0.48, 0, 0): the conductivity mass is 1.5, and α uses ⟨√m⟩² = 1.5. Summed over the polar modes, α is 3.74, and with a mean phonon of 19 meV the length √(ħ/2mω) is 11.3 Å. The polaron is bound by 76.7 meV, and its mass is 3.6. Another valley at a point near k = (0, 0, 0.01), 0.06 eV further from the gap, is left out. None of these numbers for the electrons counts as a value, since the crystal would distort.", "Holes, at a point near k = (0.48, 0, 0): the conductivity mass is 1.3, and α uses ⟨√m⟩² = 1.4. Summed over the polar modes, α is 3.57, and with a mean phonon of 20 meV the length √(ħ/2mω) is 11.7 Å. The polaron is bound by 73.4 meV, and its mass is 3.2. By direction and band, the masses run from about 0.80 to 2.5 or more, so one mass stands for them only roughly. None of these numbers for the holes counts as a value, since the crystal would distort."]}, "run_times": {"this_property": ["r²SCAN+rVV10 finite-difference Γ-point phonons with their ground state (16 atoms, 48 k-points): 95 s on 16 vCPUs (AMD EPYC).", "r²SCAN DFPT permittivity and Born charges with their ground state (16 atoms, 48 k-points, further k-points of its own for the field's response): 17 s on 16 vCPUs (AMD EPYC).", "r²SCAN+rVV10 single point with band energies (16 atoms, 20 k-points, bands at 98 k-points): 18 s on 16 vCPUs (AMD EPYC).", "r²SCAN+rVV10 single point with band energies, 3 runs (16 atoms, 20 k-points): from 14 s (bands at 11 k-points) to 18 s (bands at 4 k-points) on 4 vCPUs (AMD EPYC), summing to 48 s.", "Together these used 38 vCPU-minutes."]}}